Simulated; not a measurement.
{"material": "amorphous Si₂₆Te₇₄", "family": "selector and phase-change alloys", "design": {"base": "Te", "second": "Si", "second_percent": 26, "third": null, "third_percent": 0, "fourth": null, "fourth_percent": 0}, "nominal_atomic_percent": {"Si": 26.0, "Te": 74.0}, "method": "One cell of this glass, which learned potentials quenched from the melt and DFT then relaxed. One cell's values scatter about the glass's. The melts were cooled under a load, which was chosen to bring six trial glasses near their measured densities. So fast a quench leaves more disorder than a real glass has, and the composition may really crystallise or unmix. VASP then calculated the cells in r²SCAN+rVV10 at one k-point, without spin. A cell counts as relaxed if no force is over 0.15 eV/Å. A learned potential proposes how the ions follow a strain or a field, and directions in which it slides are pinned. That can leave one cell's modulus a fifth too high. The moduli are Voigt's averages, an upper bound. Neighbours are counted within 0.4 Å of the sum of their covalent radii but not across four-membered rings, and their means are over the atoms. The mean bond length averages each kind of bond's median. The formation energy is from the elements' crystals and molecules, whose runs had their own cutoff and k-meshes, with no correction. The electrons' responses are plain r²SCAN's. The spectrum is of independent electrons on a finer mesh, with the empty bands raised by HSE06's shift. Tauc's line is fitted where α is 100,000 to 400,000 per cm. The index is at 1550 nm, from that spectrum alone. The index leaves out the defects' absorption, below the Tauc gap or under 0.25 eV in r²SCAN. A nearly gapless cell's index can be a fifth from the others'.", "check_against_measurements": {"summary": "Against measurements on chalcogenide films and glasses, this method's mean error, and its root-mean-square error in a change, were: density 3% low and 4% (32 cases, and 1 with no value); Young's modulus 14% low and 20% (32 cases); index 7% high and 11% (18 cases); dielectric constant κ 4% high and 24% (8 cases, and 2 with no value); Tauc gap 22% low and 29% (27 cases). Over amorphous materials of all sorts, they were 1% high and 2% for 50 bond lengths, and 1% high and 13% for 53 coordination numbers. Between like materials the Tauc gap did no better than predicting no change. There were too few cases to judge dielectric constant κ. No formation energy or thermal conductivity was compared.", "properties": {"density": {"bar": "met", "least_change_taken_as_resolved": "10%"}, "Young's modulus": {"bar": "missed, with an error in a change of 20%, against a bar of 13% and 44% for predicting no change", "least_change_taken_as_resolved": "22%"}, "refractive index": {"bar": "missed, with an error in a change of 11%, against a bar of 3.5% and 22% for predicting no change", "least_change_taken_as_resolved": "13%"}, "mean bond length": {"bar": "missed, with an error in a change of 2.7% among films, against a bar of 2% and 22% for predicting no change", "least_change_taken_as_resolved": "4%"}, "mean coordination number": {"bar": "missed, with an error in a change of 13% (15% among films), against a bar of 10% and 69% for predicting no change", "least_change_taken_as_resolved": "17%"}}, "failed": {"Tauc gap, between like materials": "an error in a change of 29%, against a bar of 9% and 24% for predicting no change"}}, "atoms_in_the_cell": {"Si": 26, "Te": 74}, "density_g_per_cm3": 4.752, "youngs_modulus_gpa": 17.921, "mean_coordination": 2.54, "mean_bond_length_angstrom": 2.588, "formation_energy_ev_per_atom": 0.031, "refractive_index": 3.358, "tauc_gap_ev": 1.033, "bulk_modulus_gpa": 13.808, "shear_modulus_gpa": 6.98, "hse06_gap_between_levels_at_gamma_ev": 0.405, "failures": ["It gave no response to a field. Its gap in r²SCAN is under 0.25 eV, which is too narrow for a finite field."], "structure_from_the_learned_potential": {"cubic_cell_side_angstrom": 15.277, "positions_angstrom": {"Si": [[3.93, 7.245, 0.183], [7.491, 7.747, 8.34], [9.727, 5.457, 14.294], [4.105, 10.802, 10.025], [12.466, 13.235, 5.001], [10.449, 0.261, 8.733], [1.621, 13.393, 11.19], [4.836, 1.785, 5.658], [6.123, 5.459, 5.999], [0.678, 14.104, 1.033], [8.441, 3.826, 8.413], [12.766, 13.023, 2.72], [13.795, 6.034, 7.378], [8.044, 1.908, 14.57], [9.594, 11.421, 3.355], [9.363, 13.961, 12.211], [1.59, 6.929, 15.229], [1.856, 1.422, 10.536], [12.9, 13.951, 11.234], [14.993, 14.208, 12.315], [14.92, 4.022, 0.9], [6.331, 5.06, 0.415], [14.142, 5.971, 1.934], [3.646, 14.003, 12.237], [12.034, 5.063, 14.436], [0.359, 11.452, 3.949]], "Te": [[14.069, 15.181, 2.316], [14.645, 6.94, 9.544], [4.254, 12.814, 6.383], [2.414, 7.18, 11.685], [5.898, 2.069, 3.377], [4.602, 10.357, 7.596], [12.349, 11.454, 11.357], [8.628, 5.561, 1.327], [12.923, 7.249, 0.114], [10.13, 9.172, 2.342], [14.727, 12.697, 5.98], [1.033, 4.723, 14.178], [10.476, 13.14, 1.7], [14.798, 12.813, 14.426], [9.653, 7.562, 13.019], [5.791, 0.773, 7.801], [7.751, 0.072, 2.729], [2.013, 3.546, 9.2], [2.364, 0.569, 0.349], [13.766, 10.724, 2.4], [2.04, 9.842, 4.87], [8.223, 4.016, 5.911], [12.845, 4.633, 12.129], [13.145, 3.602, 7.311], [8.934, 3.512, 12.861], [5.274, 6.618, 8.084], [1.635, 14.673, 9.033], [10.419, 2.655, 9.536], [2.087, 12.682, 2.58], [9.354, 11.526, 12.96], [5.407, 12.782, 10.901], [15.215, 1.453, 12.241], [7.764, 9.294, 0.878], [5.693, 6.585, 13.767], [0.775, 1.613, 6.543], [12.805, 11.024, 8.639], [1.146, 2.735, 2.378], [6.255, 2.98, 9.35], [7.042, 11.47, 3.507], [2.799, 10.267, 13.878], [7.554, 11.855, 15.119], [4.023, 9.624, 1.003], [7.65, 9.625, 9.987], [12.017, 7.464, 6.218], [5.718, 2.657, 15.161], [2.755, 0.499, 4.97], [0.37, 8.886, 14.161], [3.962, 13.664, 14.705], [9.551, 0.317, 6.357], [3.973, 4.146, 5.619], [9.522, 1.644, 1.318], [12.244, 7.152, 11.145], [6.84, 13.36, 5.638], [1.605, 10.923, 10.616], [10.617, 11.652, 5.668], [6.453, 7.356, 4.333], [12.49, 5.461, 3.719], [11.407, 0.024, 12.767], [5.045, 8.647, 10.984], [1.021, 7.136, 2.46], [0.779, 8.867, 7.145], [0.641, 6.267, 6.059], [12.056, 0.468, 5.259], [11.095, 8.834, 8.533], [12.766, 2.877, 0.216], [3.577, 4.776, 11.226], [12.935, 14.902, 8.876], [8.35, 8.48, 6.078], [4.513, 5.648, 2.078], [14.571, 3.433, 4.833], [4.015, 1.184, 11.823], [8.921, 6.008, 9.575], [8.925, 13.797, 9.715], [7.377, 14.989, 13.424]]}}, "structure_relaxed_by_dft": {"cubic_cell_side_angstrom": 15.262, "positions_angstrom": {"Si": [[3.951, 7.237, 0.106], [7.523, 7.729, 8.49], [9.751, 5.366, 14.236], [4.154, 10.975, 9.922], [12.361, 13.107, 4.95], [10.44, 0.288, 8.674], [1.579, 13.467, 11.112], [4.999, 1.86, 5.647], [6.124, 5.527, 6.137], [0.559, 14.094, 1.033], [8.486, 3.834, 8.547], [12.637, 12.894, 2.668], [13.821, 5.932, 7.296], [8.051, 1.886, 14.558], [9.415, 11.38, 3.369], [9.351, 13.988, 12.212], [1.65, 6.794, 15.119], [1.765, 1.537, 10.603], [12.883, 13.968, 11.166], [14.955, 14.251, 12.263], [14.955, 3.961, 1.003], [6.332, 5.018, 0.416], [14.147, 5.961, 1.962], [3.628, 14.007, 12.102], [12.041, 4.982, 14.419], [0.329, 11.376, 3.914]], "Te": [[13.896, 15.1, 2.32], [14.639, 6.832, 9.49], [4.154, 12.778, 6.402], [2.521, 7.542, 11.491], [6.093, 2.2, 3.401], [4.666, 10.302, 7.562], [12.368, 11.454, 11.377], [8.65, 5.566, 1.272], [12.791, 7.154, 0.195], [9.995, 9.086, 2.515], [14.607, 12.535, 5.956], [1.178, 4.475, 14.278], [10.357, 12.986, 1.624], [14.619, 12.868, 14.359], [9.815, 7.596, 13.054], [5.927, 0.819, 7.792], [7.771, 0.062, 2.706], [2.003, 3.615, 9.22], [2.186, 0.67, 0.443], [13.774, 10.664, 2.283], [2.014, 9.806, 4.875], [8.274, 4.157, 6.064], [12.93, 4.757, 12.061], [13.197, 3.473, 7.245], [8.818, 3.516, 12.782], [5.285, 6.653, 8.253], [1.543, 14.841, 9.023], [10.531, 2.664, 9.525], [2.011, 12.724, 2.59], [9.454, 11.568, 12.999], [5.34, 13.118, 10.49], [15.091, 1.53, 12.28], [7.874, 9.055, 0.652], [5.736, 6.508, 13.711], [0.926, 1.533, 6.427], [12.846, 10.676, 8.732], [1.262, 2.544, 2.397], [6.352, 2.908, 9.528], [6.884, 11.578, 3.477], [2.51, 10.726, 14.157], [7.43, 11.606, 14.999], [3.949, 9.594, 0.991], [7.784, 9.664, 10.114], [12.006, 7.233, 6.068], [5.714, 2.624, 15.169], [2.971, 0.501, 4.893], [0.54, 8.327, 13.429], [3.847, 13.323, 14.511], [9.513, 0.369, 6.312], [4.013, 4.175, 5.691], [9.554, 1.63, 1.314], [12.37, 7.379, 11.361], [6.73, 13.362, 5.701], [1.597, 11.074, 10.345], [10.461, 11.624, 5.687], [6.49, 7.349, 4.405], [12.412, 5.481, 3.771], [11.41, 0.069, 12.73], [5.308, 9.188, 11.349], [0.97, 7.368, 2.25], [0.755, 8.786, 7.167], [0.712, 6.212, 6.015], [12.011, 0.375, 5.179], [11.027, 8.604, 8.783], [12.814, 2.82, 0.227], [3.313, 4.928, 11.365], [12.904, 14.832, 8.771], [8.337, 8.474, 6.214], [4.519, 5.707, 2.062], [14.605, 3.32, 4.831], [3.884, 1.26, 11.979], [8.94, 6.013, 9.757], [8.924, 13.833, 9.715], [7.339, 14.996, 13.408]]}}, "run_times": ["melt and quench on a learned NEP in LAMMPS, and an anneal on PET-MAD-S 1.6, 6 runs (100 atoms): 993 to 1,382 s each on 4 vCPUs (AMD EPYC).", "r²SCAN+rVV10 relaxation in VASP, 6 runs (100 atoms): 859 to 2,470 s each on 16 vCPUs (AMD EPYC, Intel Xeon).", "r²SCAN response to a field in VASP, with no result, 3 runs: 78 to 95 s each on 16 vCPUs (Intel Xeon).", "r²SCAN+rVV10 elastic constants in VASP, 6 runs (100 atoms): 803 to 1,600 s each on 16 vCPUs (AMD EPYC, Intel Xeon).", "HSE06 levels in VASP, 4 runs (100 atoms): 147 to 235 s each on 16 vCPUs (AMD EPYC, Intel Xeon).", "r²SCAN optical spectrum in VASP, 4 runs (100 atoms): 489 to 866 s each on 16 vCPUs (AMD EPYC, Intel Xeon).", "r²SCAN response to a field in VASP (100 atoms): 3,087 s on 16 vCPUs (AMD EPYC).", "r²SCAN+rVV10 force constants in VASP (100 atoms): 607 s on 16 vCPUs (Intel Xeon)."]}